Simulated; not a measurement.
{"formula": "Rh2In2Sn", "space_group": "P4/mbm", "property": "band gap", "method": {"name": "HSE06, without phonons or spin–orbit coupling", "program": "dft", "known_error": "In our tests HSE06 closed several narrow gaps, of up to 0.3 eV, and an optical one of 0.75 eV. A zero can also be false where the real crystal has a lower symmetry."}, "caution": "The crystal's structure or ground state is in some doubt; see the notes after the results.", "values": {"band_gap_eV": 0.0, "band_gap_with_spin_orbit_eV": null}, "structure": {"cell": {"a": 7.04, "c": 3.766}, "sites": [["Rh", "4g", 0.1522, 0.6522, 0], ["In", "4h", 0.351, 0.851, 0.5], ["Sn", "2a", 0, 0, 0]], "relaxed_in": "r²SCAN", "starting_structure": "a calculated one from the Alexandria database"}, "ground_state": {"method": "r²SCAN", "program": "dft", "energy_above_hull_meV_per_atom": 129, "band_gap_eV": 0.0, "band_gap_with_spin_orbit_eV": 0.0, "magnetic_order": "none"}, "notes_on_the_results": {"notes": ["HSE06 with spin–orbit coupling wasn't run, since so plain a metal would have no gap with it either.", "The remaining notes are on the crystal's structure and ground state.", "Another structure of this formula, one from Alexandria in space group P-3m1, lies 119 meV per atom below the crystal."]}, "run_times": {"this_property": ["HSE06 single point with band energies (10 atoms, 108 k-points, bands at 5 k-points): 41 s on 16 vCPUs (Intel Xeon)."]}}